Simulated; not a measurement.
{"material": "amorphous Al₀.₆Ba₀.₄O₁.₃ on Si", "family": "amorphous insulators on silicon, germanium and other cubic channels", "design": {"channel": "Si", "host": "Al", "guest": "Ba", "share": 0.4, "nitrogen": 0}, "what": "one cell of amorphous Al₀.₆Ba₀.₄O₁.₃", "formula": "Al28Ba19O61", "method": "Quenched from the melt with the learned potential PET-MAD, which also gave the vibrations, and relaxed with its cell in r²SCAN (our DFT code). The gap with vibrations is from one snapshot, so its difference from the gap at rest is noisy. A gap is at Γ. It passes over one filled level for every 20 anions, and up to as many empty ones that are spread over fewer than ten atoms. Our DFT code is version 0.2.0, and VASP is version 6.6.1, in our patched build r10. PET-MAD gives forces in two ways, as the gradient of its energy and by a quicker direct prediction, which needn't agree with it. This cell was quenched with the gradient, and the glasses in the method's own check against measurements with the direct forces. The optical permittivity is from r²SCAN in VASP.", "check_against_measurements": {"summary": "This method failed its check, against internal photoemission from one group on 12 channels and photoemission from seven groups on silicon. Between channels, a change in the insulator's conduction edge over the channel's valence edge was 0.68 eV off (root mean square), where 0.5 was allowed and predicting no change gives 0.70. A change of insulator was 0.69 eV off for electrons, against 0.64, and 0.87 for holes, against 0.92. Without silica, both were about twice as far off as predicting no change. Against internal photoemission, the conduction edges of insulators other than silica lay 0.5 eV too low on silicon, on average, and 0.5 eV too high on germanium. Barriers for holes were 0.7 eV too high on average, and Al₂O₃'s and HfO₂'s on silicon 0.9 to 2.3 eV too high. Nine of the alloy channels weren't compared, SiGe among them. The channel's gap, which the barrier for electrons subtracts, is unchecked, as are the density, the permittivity and the bonds.", "properties": {}}, "caveats": ["By our own rule, a cell is partly crystallised if its cations' strongest Bragg peak is over half a perfect crystal's. Glassy ones have 0.15 to 0.4 of it, and some lie between.", "The hybrid's gaps of these glasses can miss those of real films by about 2 eV either way. Silica's is 9.9 eV against a measured 8.9 (Afanas'ev and Stesmans, 2000)."], "quench_ps": 13.8, "partly_crystallised": false, "density_g_cm3": 3.951, "optical_permittivity_zz": 2.846, "gap_ev": {"r2scan": 3.288, "hse06": 4.232, "dielectric_dependent_pbe0": 5.848, "dielectric_dependent_pbe0_with_vibrations": 5.761}, "cations": {"Al": {"anions_around": 4.036, "median_bond_angstrom": 1.765}, "Ba": {"anions_around": 5.842, "median_bond_angstrom": 2.742}}, "largest_force_left_ev_angstrom": 0.03, "structure_from_learned_potential": {"lattice_angstrom": [[12.257, 0.0, 0.0], [0.0, 12.257, 0.0], [0.0, 0.0, 12.257]], "sites_fractional": [["Ba", 0.9713, 0.4255, 0.4958], ["Al", 0.6432, 0.1057, 0.2911], ["Ba", 0.601, 0.2023, 0.6984], ["O", 0.9371, 0.1834, 0.9664], ["Al", 0.3366, 0.6892, 0.0136], ["O", 0.1776, 0.0411, 0.6538], ["Al", 0.3485, 0.6952, 0.6456], ["Ba", 0.9708, 0.6586, 0.8915], ["O", 0.7869, 0.5451, 0.865], ["O", 0.0793, 0.8549, 0.3684], ["O", 0.4218, 0.458, 0.1499], ["Al", 0.1357, 0.6221, 0.6173], ["O", 0.9326, 0.3145, 0.3261], ["O", 0.4456, 0.602, 0.6956], ["O", 0.9773, 0.9855, 0.5509], ["O", 0.3561, 0.3173, 0.9662], ["Ba", 0.1112, 0.6562, 0.3356], ["Ba", 0.7927, 0.9199, 0.7232], ["Al", 0.7425, 0.4528, 0.7615], ["Al", 0.9653, 0.887, 0.448], ["Al", 0.8157, 0.6803, 0.4364], ["Al", 0.531, 0.0556, 0.4984], ["O", 0.7434, 0.7601, 0.3387], ["O", 0.203, 0.6674, 0.9588], ["Ba", 0.8249, 0.6052, 0.1794], ["O", 0.6288, 0.8746, 0.0262], ["O", 0.9586, 0.8073, 0.7504], ["Al", 0.3111, 0.3709, 0.0918], ["Al", 0.4917, 0.4569, 0.6555], ["O", 0.7482, 0.3179, 0.8082], ["O", 0.3059, 0.0278, 0.2106], ["O", 0.5746, 0.9827, 0.6121], ["O", 0.9188, 0.6022, 0.3793], ["O", 0.595, 0.7031, 0.8723], ["O", 0.5349, 0.1889, 0.8984], ["Ba", 0.9459, 0.2842, 0.7828], ["O", 0.7326, 0.2091, 0.249], ["Al", 0.7738, 0.8698, 0.02], ["O", 0.5867, 0.3994, 0.5621], ["Al", 0.3972, 0.0727, 0.3141], ["Al", 0.5365, 0.8272, 0.929], ["O", 0.0244, 0.2137, 0.596], ["O", 0.645, 0.1161, 0.4349], ["O", 0.8158, 0.3985, 0.1525], ["O", 0.2963, 0.1608, 0.372], ["Al", 0.7103, 0.4609, 0.5221], ["Al", 0.0393, 0.0772, 0.6428], ["O", 0.7129, 0.6034, 0.4994], ["O", 0.886, 0.7793, 0.5226], ["O", 0.732, 0.3957, 0.3946], ["O", 0.4484, 0.9749, 0.4061], ["Al", 0.4829, 0.3201, 0.897], ["Ba", 0.3984, 0.1043, 0.0242], ["O", 0.0676, 0.9741, 0.9577], ["O", 0.8383, 0.8645, 0.1474], ["O", 0.4558, 0.1687, 0.5427], ["O", 0.1054, 0.7547, 0.5681], ["O", 0.8305, 0.9682, 0.9308], ["O", 0.2325, 0.6509, 0.7165], ["O", 0.568, 0.4001, 0.9754], ["Ba", 0.5036, 0.8482, 0.1947], ["Al", 0.779, 0.8857, 0.275], ["Ba", 0.7255, 0.2585, 0.0171], ["O", 0.039, 0.6192, 0.1279], ["Al", 0.3037, 0.5272, 0.4808], ["Al", 0.3778, 0.5707, 0.2366], ["Al", 0.5745, 0.6528, 0.7401], ["O", 0.6655, 0.9691, 0.2582], ["O", 0.0849, 0.1294, 0.2416], ["O", 0.1958, 0.4522, 0.059], ["O", 0.6002, 0.7692, 0.6636], ["O", 0.5153, 0.9196, 0.8258], ["O", 0.7998, 0.7344, 0.9735], ["Al", 0.7981, 0.3374, 0.2796], ["Ba", 0.506, 0.323, 0.3879], ["Al", 0.1657, 0.5905, 0.0785], ["Ba", 0.8826, 0.1426, 0.4248], ["O", 0.336, 0.6663, 0.5063], ["O", 0.0027, 0.5992, 0.6682], ["O", 0.3797, 0.8336, 0.6546], ["Ba", 0.2834, 0.4874, 0.8395], ["O", 0.4155, 0.5802, 0.9691], ["O", 0.8066, 0.4343, 0.6294], ["O", 0.5073, 0.1351, 0.2463], ["O", 0.1649, 0.5193, 0.5229], ["O", 0.4791, 0.6599, 0.2716], ["Al", 0.2225, 0.1494, 0.2465], ["Al", 0.7024, 0.6338, 0.944], ["Al", 0.9753, 0.7381, 0.6297], ["Ba", 0.5526, 0.7309, 0.452], ["O", 0.3767, 0.4354, 0.5603], ["O", 0.6354, 0.5924, 0.0635], ["O", 0.4536, 0.3653, 0.7625], ["O", 0.6201, 0.5194, 0.7273], ["O", 0.9617, 0.0692, 0.7669], ["O", 0.41, 0.8093, 0.0011], ["Al", 0.5191, 0.5119, 0.0442], ["Al", 0.9528, 0.0484, 0.9147], ["O", 0.3062, 0.5068, 0.3408], ["O", 0.8784, 0.9486, 0.3537], ["Al", 0.5113, 0.8824, 0.6905], ["Ba", 0.2668, 0.229, 0.5701], ["Ba", 0.2401, 0.9149, 0.4942], ["Ba", 0.0422, 0.9424, 0.1698], ["Ba", 0.1648, 0.8852, 0.8047], ["Ba", 0.0231, 0.3007, 0.1361], ["O", 0.2666, 0.2553, 0.1607], ["O", 0.284, 0.6485, 0.1504]]}, "structure_after_r2scan": {"lattice_angstrom": [[12.232, -0.456, 0.038], [-0.456, 12.072, -0.012], [0.038, -0.012, 12.371]], "sites_fractional": [["Ba", 0.9646, 0.4283, 0.5027], ["Al", 0.6362, 0.0999, 0.2927], ["Ba", 0.574, 0.1633, 0.7163], ["O", 0.9567, 0.1958, 0.9671], ["Al", 0.3499, 0.6984, 0.996], ["O", 0.1798, 0.0442, 0.6699], ["Al", 0.3589, 0.6934, 0.6521], ["Ba", 0.9751, 0.6428, 0.894], ["O", 0.7827, 0.5374, 0.8619], ["O", 0.0878, 0.8641, 0.3796], ["O", 0.4139, 0.4676, 0.1427], ["Al", 0.1385, 0.6238, 0.6156], ["O", 0.9327, 0.3293, 0.3249], ["O", 0.4396, 0.59, 0.703], ["O", 0.9798, 0.9857, 0.5628], ["O", 0.324, 0.3259, 0.9605], ["Ba", 0.116, 0.6641, 0.3375], ["Ba", 0.81, 0.9133, 0.7384], ["Al", 0.7288, 0.4387, 0.7639], ["Al", 0.9722, 0.8863, 0.4593], ["Al", 0.8186, 0.6714, 0.444], ["Al", 0.5066, 0.0432, 0.4905], ["O", 0.7555, 0.7504, 0.3451], ["O", 0.2107, 0.6794, 0.9519], ["Ba", 0.822, 0.6098, 0.1841], ["O", 0.6519, 0.8778, 0.0179], ["O", 0.9686, 0.7964, 0.7596], ["Al", 0.2954, 0.3841, 0.0876], ["Al", 0.482, 0.446, 0.6517], ["O", 0.7293, 0.3032, 0.8163], ["O", 0.28, 0.0407, 0.2072], ["O", 0.5809, 0.9586, 0.5723], ["O", 0.9224, 0.601, 0.3857], ["O", 0.613, 0.7054, 0.8639], ["O", 0.4756, 0.1723, 0.8922], ["Ba", 0.9314, 0.2835, 0.7834], ["O", 0.7401, 0.1978, 0.2531], ["Al", 0.794, 0.865, 0.0269], ["O", 0.5746, 0.3812, 0.5637], ["Al", 0.3935, 0.0723, 0.2946], ["Al", 0.5647, 0.838, 0.9126], ["O", 0.0375, 0.2181, 0.6044], ["O", 0.5918, 0.1409, 0.4212], ["O", 0.802, 0.3988, 0.157], ["O", 0.3226, 0.18, 0.3615], ["Al", 0.7026, 0.4479, 0.5273], ["Al", 0.0458, 0.0806, 0.6535], ["O", 0.7104, 0.5923, 0.5046], ["O", 0.8905, 0.7727, 0.5328], ["O", 0.7274, 0.3889, 0.3979], ["O", 0.4277, 0.9682, 0.3864], ["Al", 0.4485, 0.3102, 0.8888], ["Ba", 0.3049, 0.1061, 0.0044], ["O", 0.1075, 0.009, 0.9604], ["O", 0.8399, 0.8641, 0.1596], ["O", 0.4188, 0.1065, 0.5776], ["O", 0.109, 0.7581, 0.5756], ["O", 0.8691, 0.9609, 0.946], ["O", 0.2339, 0.6515, 0.7155], ["O", 0.5434, 0.3896, 0.9658], ["Ba", 0.5072, 0.866, 0.1749], ["Al", 0.7842, 0.8828, 0.2877], ["Ba", 0.6956, 0.263, 0.0264], ["O", 0.0486, 0.6446, 0.1297], ["Al", 0.3062, 0.5369, 0.4737], ["Al", 0.3834, 0.5869, 0.2272], ["Al", 0.575, 0.6417, 0.7392], ["O", 0.669, 0.9596, 0.2887], ["O", 0.0808, 0.1394, 0.2728], ["O", 0.186, 0.4684, 0.0609], ["O", 0.5993, 0.7535, 0.6536], ["O", 0.581, 0.9283, 0.8019], ["O", 0.8138, 0.7273, 0.9812], ["Al", 0.7958, 0.3353, 0.2846], ["Ba", 0.5043, 0.3321, 0.3765], ["Al", 0.1715, 0.6112, 0.0771], ["Ba", 0.9223, 0.1445, 0.4161], ["O", 0.3488, 0.6754, 0.5122], ["O", 0.005, 0.59, 0.6687], ["O", 0.3901, 0.8336, 0.6801], ["Ba", 0.2716, 0.4891, 0.8351], ["O", 0.4169, 0.5832, 0.9571], ["O", 0.7951, 0.4211, 0.6348], ["O", 0.5119, 0.1061, 0.2165], ["O", 0.166, 0.5271, 0.5164], ["O", 0.4925, 0.6758, 0.2608], ["Al", 0.2203, 0.1661, 0.2584], ["Al", 0.7078, 0.6304, 0.9405], ["Al", 0.9786, 0.7309, 0.6365], ["Ba", 0.564, 0.7474, 0.4424], ["O", 0.3765, 0.4394, 0.5441], ["O", 0.636, 0.5825, 0.0549], ["O", 0.4226, 0.3522, 0.7526], ["O", 0.6103, 0.5052, 0.7294], ["O", 0.9684, 0.0732, 0.7758], ["O", 0.4301, 0.8203, 0.9707], ["Al", 0.5108, 0.5093, 0.0317], ["Al", 0.9808, 0.0601, 0.9219], ["O", 0.3041, 0.5295, 0.333], ["O", 0.8909, 0.9451, 0.362], ["Al", 0.5318, 0.8752, 0.6786], ["Ba", 0.2745, 0.2332, 0.5861], ["Ba", 0.2528, 0.9224, 0.5125], ["Ba", 0.0497, 0.9434, 0.1853], ["Ba", 0.1772, 0.8798, 0.8024], ["Ba", 0.0192, 0.308, 0.1398], ["O", 0.2452, 0.2692, 0.1608], ["O", 0.3009, 0.6677, 0.1371]]}, "run_times": ["r²SCAN and HSE06 on the channel's crystal in our DFT code (8 atoms): 26 s on 16 vCPUs (Intel Xeon).", "melt and quench of the insulator on the channel with PET-MAD, 10 runs (219 atoms): 889 to 1,910 s each on 16 vCPUs (AMD EPYC, Intel Xeon).", "r²SCAN relaxation of the stack in our DFT code, 10 runs (219 atoms): 110 to 265 s each on 16 vCPUs (AMD EPYC, Intel Xeon).", "melt, quench and vibrations of the glass with PET-MAD, on its energy's gradient, 6 runs (108 atoms): 2,644 to 2,872 s each on 4 vCPUs (AMD EPYC, Intel Xeon).", "r²SCAN relaxation of the glass in our DFT code, 6 runs (108 atoms): 185 to 765 s each on 16 vCPUs (AMD EPYC, Intel Xeon).", "levels of the glass in our DFT code, once with HSE06 and twice with dielectric-dependent PBE0, 6 runs (108 atoms): 205 to 358 s each on 16 vCPUs (AMD EPYC, Intel Xeon)."]}